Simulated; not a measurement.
{"title": "On bare wurtzite ZnO(10-10), one Zn atom takes 1 tfac", "sort": "removal by an acid", "process": "A model of a step in thermal atomic layer etching. Materials and reagents are varied systematically, so this pair needn't be a known or workable etch.", "surface": "bare wurtzite ZnO(10-10). The reacting atom is one of the top Zn atoms, chosen for its low coordination. It starts with 3 O as neighbours.", "notation": "Each energy is that of its equation's right side less the left, so it's negative where energy is released. What isn't in square brackets is a gas. tfac is trifluoroacetylacetonate.", "series": [{"series": "On oxides, a metal atom takes 1 tfac", "what_changes": "the surface", "here": "bare wurtzite ZnO(10-10)"}, {"series": "On bare wurtzite ZnO(10-10), one Zn atom takes 1 of an anionic ligand", "what_changes": "the ligand", "here": "tfac"}, {"series": "On bare wurtzite ZnO(10-10), one Zn atom takes one tfac after another", "what_changes": "their number", "here": 1}], "method": {"slab": "The slab was cut from the bulk crystal, with 4 bilayers, of which the lowest 2 are held. Its back is bare and relaxed. For this record DFT relaxed all but the 64 held atoms of the slab's 128 (Zn₆₄O₆₄), in a periodic cell of 12.23 by 12.23 Å at 116° (1.34 nm²) that is 30 Å high.", "dft": "Plane-wave PAW DFT in our DFT code, with a cutoff of 570 eV (around which the plane waves fade out), the Γ point alone, Gaussian smearing of 0.02 eV and a dipole correction. Each gas is one molecule in a box, at the same cutoff. Structures were converged on r²SCAN+rVV10's own forces, to 0.03 eV/Å unless a doubt says otherwise, by our optimiser, in which a learned potential only chooses the next point. Each energy is then a single point with a search for lower electronic states, magnetic ones included. The values in HSE06-D3(BJ), rev-vdW-DF2, RPBE and ωB97M-V are such single points on r²SCAN+rVV10's structures, and not those methods' own minima or saddles. RPBE has no dispersion term, so can put a state that dispersion binds, as it does a large adsorbed molecule, far too high.", "search": "Each changed surface was searched with the potential PET-MAD-S 1.6, learned from r²SCAN without spin, with D3(BJ) added, in 432 relaxations from random starts, short hot dynamics, ligands placed anew, hops of anions and hops of protons. Only forms in which every ligand is whole and bonded to the reacting atom, and no other metal atom has moved by over 1.6 Å, were counted. Those counts include a deeper search, from new starts and with more moves of anions, for the surface with 1 tfac on its Zn atom and 1 H on its O atoms. Molecules' shapes and spins were searched with the learned potential OrbMol-v2. DFT relaxed the lowest one or few of each, and its own lowest is given. A lower form may exist."}, "known_errors": ["This sort missed our check against whether acetylacetone etches oxide powders continuously, a little or not at all, which tests only an order. Over 9 cases, the energy of an atom's whole removal from one flat face in r²SCAN+rVV10 put 7 of 20 like pairs (35%) in the measured order, where the mark was 75% and chance gives 50%. So these energies alone don't tell which oxides an acid etches. No other acid was tested. Split afterwards, 4 of 6 pairs of one valence were right, but only 3 of the other 14. The likely reason is that these energies lack the entropy of the gas that is used up, and so favour a metal that takes more ligands.", "A search with twice the effort and another seed led DFT to a form of one of the changed surfaces over 0.1 eV lower in 11 of 46 repeated cases (by up to 1.33 eV). Those repeats were made without any deeper search. On halides, slabs with 1.5 to 2.1 times the atoms changed 12 cases' energies by 0.076 eV on average (2.1% of their mean size), and by at most 0.22. VASP, on the same structures and where it found the same total moments, changed 26 cases' energies by 0.035 eV on average (1.3% of their mean size), and by at most 0.18. A finer k-mesh changed 24 cases' energies by 0.007 eV on average (0.2% of their mean size), and by at most 0.08.", "With two or more ligands on the atom, one search alone can miss a far lower form. ", "Molecules and crystals passed our check of the changes between like cases, against measured or tabulated enthalpies, which include the vibrations that these energies lack. r²SCAN+rVV10's mean errors, with their shares of the enthalpies' mean size, were 0.17 eV (5%) for 19 sublimations of halides, 0.10 eV (9%) for 13 gaseous dimers and adducts, 0.31 eV (33%) for 9 gas reactions that each exchange two to four F for Cl (half of it from InF₃ alone) and 0.33 eV (35%) for 4 reactions that form gaseous acetylacetonates. In the first two groups its values mostly lie above the enthalpies. On r²SCAN+rVV10's structures the four shares were 4, 8, 50 and 52% in HSE06-D3(BJ); 11, 10, 39 and 46% in rev-vdW-DF2; 43, 42, 41 and 53% in RPBE; 4, 5, 35 and 24% in ωB97M-V.", "Energies are electronic ones, extrapolated to no smearing, with no zero-point, thermal or entropy terms and no spin–orbit coupling. They hold for this slab and coverage, and the slab's size wasn't varied for this case.", "These are differences between minima. No barrier was calculated, nor any decomposition of the ligands, and each gas is the one written molecule, though some would condense or form larger ones."], "values": [{"quantity": "energy to take up the last ligand from its acid", "definition": "[the starting surface] + Htfac → [the surface with 1 tfac on its Zn atom and 1 H on its O atoms]", "eV": {"r²SCAN+rVV10": -2.49, "HSE06-D3(BJ)": -2.36, "rev-vdW-DF2": -2.06, "RPBE": -0.97, "ωB97M-V": -2.6}, "agreement": "The 4 methods with dispersion agree on the sign, and span 0.54 eV, or 22% of r²SCAN+rVV10's value. RPBE, without dispersion, has the same sign as r²SCAN+rVV10."}], "states": {"about": "All of these are r²SCAN+rVV10's, unless a key names another method. An atom's number is its place in the cell, and a bonded neighbour is any atom within about 1.3 times the sum of the covalent radii. A slab's gap and edges are those of the whole thin slab at its k-points, surface states and underside included, so they aren't the material's own. The dipole is the whole cell's, and is positive where its positive end is on top. Numbers differ from state to state. Positions are those of the reacting atom, its ligands and their bonded neighbours, or of the atoms around a vacancy, with the vacuum along +z.", "each": [{"state": "the starting surface", "formula": "Zn₆₄O₆₄", "bonded_neighbours_Å": {"Zn115": "O123 1.84, O107 1.91, O110 1.91"}, "bonds_that_tie_it_to_the_surface_Å": {"Zn115": [1.84, 1.91, 1.91]}, "bader_charges_e": {"Zn115": 1.25}, "gap_eV": {"r²SCAN+rVV10": 1.26, "HSE06-D3(BJ)": 2.55}, "band_edges_from_the_vacuum_eV": {"r²SCAN+rVV10": {"highest_filled": -5.91, "lowest_empty": -4.65}, "HSE06-D3(BJ)": {"highest_filled": -6.72, "lowest_empty": -4.17}}, "dipole_e_Å": -0.02, "positions_Å": "O107 -3.77 9.94 14.35; O110 -5.47 7.20 14.35; Zn115 -3.92 8.13 14.97; O123 -2.39 7.18 15.32"}, {"state": "the surface with 1 tfac on its Zn atom and 1 H on its O atoms", "formula": "Zn₆₄C₅H₅O₆₆F₃", "other_starts_relaxed_by_dft_lie_higher_by_eV": [0.0, 0.0, 0.06], "bonded_neighbours_Å": {"Zn115": "O110 1.94, O139 1.97, O107 2.01, O123 2.07", "H129": "O123 0.96"}, "bonds_that_tie_it_to_the_surface_Å": {"Zn115": [1.94, 2.01, 2.07]}, "ligands'_bonds_to_metal_atoms_Å": ["tfac: O130–Zn115 2.33, O130–Zn118 2.06, O139–Zn115 1.97"], "rise_from_its_starting_place_Å": 0.43, "bader_charges_e": {"Zn115": 1.37, "O130": -1.23, "O139": -1.24, "sum over the ligands": -0.76}, "gap_eV": {"r²SCAN+rVV10": 1.29, "HSE06-D3(BJ)": 2.58}, "band_edges_from_the_vacuum_eV": {"r²SCAN+rVV10": {"highest_filled": -5.6, "lowest_empty": -4.31}, "HSE06-D3(BJ)": {"highest_filled": -6.44, "lowest_empty": -3.86}}, "dipole_e_Å": 0.22, "positions_Å": "O107 -3.78 9.88 14.32; O110 -5.45 7.20 14.28; Zn115 -4.27 8.26 15.40; Zn118 -5.66 5.51 15.30; O123 -2.48 7.22 15.32; H129 -2.26 7.05 16.25; O130 -5.30 6.79 16.88; C131 -6.12 7.31 17.71; C132 -7.20 6.35 18.24; F133 -8.38 6.95 18.46; F134 -6.80 5.82 19.41; F135 -7.41 5.33 17.39; C136 -6.09 8.59 18.21; C137 -5.13 9.56 17.84; C138 -5.21 10.94 18.42; O139 -4.17 9.36 17.04; H140 -6.86 8.88 18.90; H141 -6.03 11.06 19.12; H142 -5.32 11.64 17.59; H143 -4.27 11.18 18.91"}, {"state": "Htfac", "formula": "C₅H₅O₂F₃", "bonded_neighbours_Å": {"H1": "O11 1.02"}, "bader_charges_e": {"H1": 0.65, "O11": -1.19}}]}, "run_times": ["r²SCAN+rVV10 relaxation in our DFT code, with the learned potential PET-MAD choosing the steps, 5 runs (128 to 143 atoms): 30 to 70 s each on 16 vCPUs (AMD EPYC).", "r²SCAN+rVV10 single point in our DFT code, with a search for lower electronic states, 5 runs (128 to 143 atoms): 71 to 200 s each on 16 vCPUs (AMD EPYC, Intel Xeon).", "search for low forms with the learned potential PET-MAD and D3(BJ), 3 runs (129 to 143 atoms): 1,529 to 3,337 s each on 16 vCPUs (AMD EPYC).", "search for low forms with the learned potential PET-MAD and D3(BJ), 2 runs (128 to 129 atoms): 1,570 to 2,413 s each on 32 vCPUs (AMD EPYC).", "rev-vdW-DF2 single point in our DFT code, with a search for lower electronic states, 2 runs (128 to 143 atoms): 40 to 110 s each on 16 vCPUs (AMD EPYC).", "RPBE single point in our DFT code, with a search for lower electronic states, 2 runs (128 to 143 atoms): 31 to 99 s each on 16 vCPUs (AMD EPYC, Intel Xeon).", "HSE06-D3(BJ) single point in our DFT code, with a search for lower electronic states, 2 runs (128 to 143 atoms): 13 to 17 s each on one H200.", "ωB97M-V single point in our DFT code, with a search for lower electronic states (128 atoms): 30 s on one H100.", "ωB97M-V single point in our DFT code, with a search for lower electronic states (143 atoms): 35 s on one H200.", "search for a molecule's low forms with the learned potential OrbMol-v2 (15 atoms): 101 s on 8 vCPUs (AMD EPYC).", "r²SCAN+rVV10 relaxation of a molecule in our DFT code, with the learned potential OrbMol-v2 choosing the steps (15 atoms): 47 s on 16 vCPUs (AMD EPYC).", "r²SCAN+rVV10 single point of a molecule in our DFT code, with a search for lower electronic states (15 atoms): 43 s on 16 vCPUs (AMD EPYC).", "rev-vdW-DF2 single point of a molecule in our DFT code, with a search for lower electronic states (15 atoms): 20 s on 16 vCPUs (AMD EPYC).", "RPBE single point of a molecule in our DFT code, with a search for lower electronic states (15 atoms): 10 s on 16 vCPUs (AMD EPYC).", "HSE06-D3(BJ) single point of a molecule in our DFT code, with a search for lower electronic states (15 atoms): 19 s on one H200.", "ωB97M-V single point of a molecule in our DFT code, with a search for lower electronic states (15 atoms): 22 s on one H200."]}